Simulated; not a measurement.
{"formula": "CuPF6", "space_group": "Fm-3m", "property": "band gap", "method": {"name": "HSE06, without phonons or spin–orbit coupling, but for the values that name the coupling", "program": "dft", "known_error": "In our tests on 80 compounds of Cu or Ag, HSE06 missed the measured gap by 0.35 eV on average, and was usually too narrow."}, "values": {"band_gap_eV": 3.48, "gap_type": "direct", "valence_top_at": "Γ", "conduction_bottom_at": "Γ", "least_direct_gap_eV": 3.48, "band_gap_with_spin_orbit_eV": 3.45}, "structure": {"cell": {"a": 7.663}, "sites": [["Cu", "4a", 0, 0, 0], ["P", "4b", 0.5, 0.5, 0.5], ["F", "24e", 0.2886, 0, 0]], "relaxed_in": "r²SCAN", "starting_structure": "a calculated one from the Alexandria database"}, "ground_state": {"method": "r²SCAN", "program": "dft", "energy_above_hull_meV_per_atom": 106, "band_gap_eV": 1.37, "magnetic_order": "none"}, "notes_on_the_results": {"notes": ["The valence bands are as high at X, to within 0.01 eV.", "The gap with spin–orbit coupling is HSE06's, less the 0.03 eV that the coupling takes from the gap in r²SCAN on this structure."]}, "run_times": {"this_property": ["HSE06 single point with band energies (8 atoms, 5×5×5 k-mesh, bands at 3 k-points): 15 s on 16 vCPUs (Intel Xeon).", "r²SCAN+SOC single point with band energies (8 atoms, 5×5×5 k-mesh, with a search for the band edges over many further k-points): 3 s on 16 vCPUs (Intel Xeon).", "Together these used 4.8 vCPU-minutes.", "Of these, the runs added for a study of the band edges with spin–orbit coupling (methods run: r²SCAN+SOC) used 48 vCPU-seconds.", "A calculation may also rest on runs that weren't added for it."]}}